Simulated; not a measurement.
{"formula": "CaCu3Sn4O12", "space_group": "Im-3", "property": "lattice thermal conductivity", "of": {"temperature_K": 300}, "method": {"name": "the phonons' Boltzmann equation with three-phonon, four-phonon and isotope scattering but none by spins, and wave-like tunnelling between branches, on forces from r²SCAN", "program": "The DFT code, phono3py 4.13 and FourPhonon 1.3, with our own scripts for the force constants and the isotopes' scattering", "known_error": "In our test of r²SCAN near 300 K on 44 crystals that are bonded in three dimensions, it lay typically 13% above single crystals' measured values and 50% above polycrystals', and one in ten was off by a factor of 2. None of those was a metal or a magnet, or held hydrogen. Our tests used an earlier version of our scripts."}, "notes": ["The crystal is taken as perfectly ordered, and any mixing of its elements on one kind of site, as in a solid solution, would usually lower the conductivity, and greatly if their masses differ widely.", "The conductivity is a mean over directions, for the perfect lattice as it is at 0 K, whether or not that survives to this temperature.", "The force constants were fitted to the forces in 50 randomly displaced supercells, with Born charges found by perturbation theory with PBEsol+U, on the crystal as relaxed in that, with a U of 7 eV on Cu.", "The forces are those of the ferromagnetic state that was calculated, at 0 K. Heat that the spins carry is left out, and so is their scattering of phonons. That scattering would lower the lattice's part, above all where the spins are disordered. In our test at 300 K, MnF₂, MnO and MnTe, and NiO and Fe₂O₃ with a U, came out at 0.7 to 1.4 times their measured conductivities, but Cr₂O₃ at 3.4 times.", "The strongest bonds set the cubic forces' share, which says little of a loosely held atom.", "The carriers' medians are weighted by the heat that each mode carries, and that of the free path needn't be the product of the other two. These medians follow whichever modes still carry the heat, so more scattering can raise them.", "Branches are counted from the lowest at each wavevector.", "The phonons' mesh has 343 wavevectors, and a listed mode's share of the heat is that of all its equivalent wavevectors together. The modes nearest Γ also stand for the longer waves that the mesh misses, so their shares, and those of the lowest frequencies, depend on the mesh. The four-phonon rates are sampled at random, so the lifetime and share of a mode that is scattered mostly that way can be far off.", "Tunnelling between branches is in the conductivity, and is left out of the shares of the heat and of the medians.", "The grains' walls are taken to scatter every phonon.", "The heat capacity and the diffusivity too are the vibrations' alone.", "Wavevectors q are in the reciprocal axes of the conventional cell.", "The values leave out spin–orbit coupling.", "The remaining notes are on the crystal's structure and ground state.", "r²SCAN can choose the wrong magnetic order, or give one to a crystal that really has none."], "caution": "The crystal's structure or ground state is in some doubt; see the notes after the results.", "structure": {"cell": {"a": 7.664}, "sites": [["Ca", "2a", 0, 0, 0], ["Cu", "6b", 0, 0.5, 0.5], ["Sn", "8c", 0.25, 0.25, 0.25], ["O", "24g", 0, 0.1707, 0.3075]], "relaxed_in": "r²SCAN", "starting_structure": "a calculated one from the Materials Project"}, "values": {"conductivity_W_per_m_K": null, "isotopically_pure_conductivity_W_per_m_K": null, "conductivity_in_100_nm_grains_W_per_m_K": 4.0, "frequency_below_which_heat_is_carried_in_100_nm_grains_cm-1": {"50%": 81, "90%": 283}, "percent_of_heat_by_the_lowest_three_branches_in_100_nm_grains": 64, "lattice_thermal_diffusivity_mm2_per_s": null, "isochoric_heat_capacity_MJ_per_m3_K": 2.85, "heat_carriers": null, "frequency_below_which_heat_is_carried_cm-1": {"50%": 61, "90%": 212}, "percent_of_heat_by_frequency_cm-1": {"0 to 50": 21, "50 to 100": 55, "100 to 150": 6, "150 to 200": 8, "200 to 250": 4, "250 to 300": 1, "300 to 350": 1, "350 to 400": 0, "400 to 450": 1, "over 450": 5}, "percent_of_heat_by_branch": {"1": 28, "2": 23, "3": 25, "4": 1, "5": 1, "6": 1, "7 to 60": 22}, "modes_that_carry_the_most_heat": [{"branch": 3, "at": "q = (1/7, 1/7, 0)", "equivalent_wavevectors": 12, "frequency_cm-1": 61, "speed_km_per_s": 6.8, "lifetime_ps": 19, "percent_of_heat": 19.4}, {"branch": 1, "at": "q = (1/7, 1/7, 0)", "equivalent_wavevectors": 12, "frequency_cm-1": 31, "speed_km_per_s": 3.5, "lifetime_ps": 33, "percent_of_heat": 9.2}, {"branch": 2, "at": "q = (1/7, 1/7, 0)", "equivalent_wavevectors": 12, "frequency_cm-1": 36, "speed_km_per_s": 3.9, "lifetime_ps": 24, "percent_of_heat": 8.1}, {"branch": 1, "at": "q = (2/7, 1/7, 1/7)", "equivalent_wavevectors": 24, "frequency_cm-1": 56, "speed_km_per_s": 3.5, "lifetime_ps": 15, "percent_of_heat": 6.0}, {"branch": 3, "at": "q = (2/7, 0, 0)", "equivalent_wavevectors": 6, "frequency_cm-1": 87, "speed_km_per_s": 6.4, "lifetime_ps": 13, "percent_of_heat": 4.9}, {"branch": 2, "at": "q = (2/7, 1/7, 1/7)", "equivalent_wavevectors": 24, "frequency_cm-1": 57, "speed_km_per_s": 3.4, "lifetime_ps": 12, "percent_of_heat": 4.5}, {"branch": 1, "at": "q = (2/7, 2/7, 0)", "equivalent_wavevectors": 12, "frequency_cm-1": 61, "speed_km_per_s": 3.2, "lifetime_ps": 14, "percent_of_heat": 2.3}, {"branch": 2, "at": "q = (3/7, 0, 1/7)", "equivalent_wavevectors": 12, "frequency_cm-1": 70, "speed_km_per_s": 3.2, "lifetime_ps": 12, "percent_of_heat": 1.9}], "heat_capacity_weighted_anharmonic_linewidth_percent_of_frequency": 2.5, "cubic_forces_at_classical_thermal_displacements_percent_of_harmonic": 15, "four_phonon_percent_of_heat_carrying_phonons_scattering": null, "tunnelling_percent_of_conductivity": null}, "ground_state": {"method": "r²SCAN", "program": "dft", "energy_above_hull_meV_per_atom": 34, "magnetic_order": "ferromagnetic"}, "notes_on_the_results": {"notes": ["The isotopes' scattering is by Tamura's formula, with each atom's density of modes from our own sum over 16,666 wavevectors, in place of phono3py's widths. The Boltzmann equation's time includes two further solutions that were made as checks.", "The bulk crystal's conductivity isn't settled, since in the relaxation-time approximation it changes by 25% between a coarser mesh of phonons and this one. That goes for the figures that rest on it too, and the value in grains and the shares of the heat are only rough.", "The conductivity would be 24% higher without four-phonon scattering, and unchanged in the relaxation-time approximation.", "Our own correction for the longest sound waves, which phono3py's mesh samples poorly, gives 17% of the conductivity.", "Tunnelling isn't calculated again for the mean values without four-phonon scattering, with one isotope of each element and in grains, but is held at 0.63 W/(m K).", "By the fitted force constants, the lowest optical mode at Γ is 92 cm⁻¹, with 56% of its kinetic energy on Ca, 19% on Sn, 12% on Cu and 12% on O; and the lowest mode of the waves that double the cell, at H, is 85 cm⁻¹, with 52% of its kinetic energy on Sn and 48% on O.", "A separate calculation of its harmonic spectrum, by frozen waves, found no imaginary mode at its own wavevectors.", "The remaining notes are on the crystal's structure and ground state.", "Without a U, the gap in r²SCAN of a compound with moments on an open d shell can be several times too narrow."]}, "run_times": {"this_property": ["Drawing of randomly displaced supercells: 1 s on 4 vCPUs (AMD EPYC).", "r²SCAN single point, 54 runs (spin-polarised): from 20 s (60 atoms, 9 k-points) to 92 s (100 atoms, 16 k-points) on 16 vCPUs (AMD EPYC), summing to 42 min.", "PBEsol+U single point, 5 runs (20 atoms, spin-polarised): from 4 s (3×3×3 k-mesh, light settings) to 10 s (4×4×4 k-mesh) on 4 vCPUs (AMD EPYC), summing to 34 s.", "PBEsol+U search for the lowest filling of the orbitals, 2 runs (20 atoms, 3×3×3 k-mesh, spin-polarised, light settings): 4 to 6 s each on 4 vCPUs (AMD EPYC).", "PBEsol+U relaxation (20 atoms, 4×4×4 k-mesh, spin-polarised, 5 steps): 10 s on 4 vCPUs (AMD EPYC).", "PBEsol+U single point with band energies (20 atoms, 6×6×6 k-mesh, bands at 24 k-points, spin-polarised): 11 s on 16 vCPUs (AMD EPYC).", "PBEsol+U single point with band energies (20 atoms, 6×6×6 k-mesh, bands at 2 k-points, spin-polarised): 8 s on 4 vCPUs (AMD EPYC).", "PBEsol+U DFPT permittivity and Born charges with their ground state (20 atoms, 4×4×4 k-mesh, 6×6×6 k-mesh for the field's response in a reduced basis, spin-polarised): 1.7 min on 16 vCPUs (AMD EPYC).", "phono3py and FourPhonon, phonon Boltzmann transport with three-phonon scattering and randomly sampled four-phonon processes, after a fit of force constants to given forces (20 atoms, 343 three-phonon q-points): 2.9 min on 16 vCPUs (AMD EPYC).", "Together these used 13 vCPU-hours."]}}